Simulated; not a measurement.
{"formula": "Cs3AuF6", "space_group": "P4/mnc", "property": "band gap", "method": {"name": "HSE06, without phonons or spin–orbit coupling, but for the values that name the coupling", "program": "dft", "known_error": "In our one test on a compound with trivalent Cu, Ag or Au, the mixed-valent AgO, HSE06's gap was a few tenths of an eV narrower than the measured one, though it often overstates other metals' gaps between d levels."}, "notes": ["If this gap lies between the filled and the empty d levels of Au, excitations within that shell can absorb light far below it.", "The change that spin–orbit coupling makes to the gap is from HSE06 made self-consistent with it."], "structure": {"cell": {"a": 6.268, "c": 11.473}, "sites": [["Cs", "2a", 0, 0, 0], ["Cs", "4d", 0, 0.5, 0.25], ["Au", "2b", 0, 0, 0.5], ["F", "4e", 0, 0, 0.2489], ["F", "8h", 0.1976, 0.4391, 0]], "relaxed_in": "r²SCAN", "starting_structure": "a calculated one from the Alexandria database"}, "values": {"band_gap_eV": 3.32, "gap_type": "indirect", "valence_top_at": "A", "conduction_bottom_at": "Γ", "least_direct_gap_eV": 3.37, "least_direct_gap_at": "Z", "band_gap_with_spin_orbit_eV": 3.39, "least_direct_gap_with_spin_orbit_eV": 3.45}, "ground_state": {"method": "r²SCAN", "program": "dft", "energy_above_hull_meV_per_atom": 15, "band_gap_eV": 1.78, "band_gap_with_spin_orbit_eV": 1.82, "magnetic_order": "none"}, "notes_on_the_results": {"notes": ["In hindsight, the test on AgO probably shows no error of HSE06's."]}, "run_times": {"this_property": ["HSE06 single point with band energies, 2 runs (20 atoms): 9 s (8 k-points, bands at 2 k-points) and 16 s (18 k-points, bands at 4 k-points) on 16 vCPUs (AMD EPYC).", "HSE06+SOC single point with band energies (20 atoms, 8 k-points, bands at 2 k-points): 75 s on 32 vCPUs (Intel Xeon).", "Together these used 47 vCPU-minutes."]}}